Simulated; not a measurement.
{"property": "hyperfine couplings of a paramagnetic defect, as ESR and ENDOR would see them", "host": "θ-Al₂O₃", "formula": "Al2O3", "defect": "N on a site of O next to a vacancy of Al", "symbol": "N_O–v_Al", "charge": 0, "spin_S": "1", "lies_on": "site 1 of Al's 2 kinds (4 O at a mean 1.77 Å in the crystal) and site 1 of O's 3 kinds (3 Al at a mean 1.83 Å in the crystal)", "method": "Every coupling is calculated by DFT, and not measured, in the plane-wave PAW program VASP 6.6.1 (a patched build), with the tensors as in Szász, Hornos, Marsman and Gali (Phys. Rev. B 88, 075202). Each is under its method's name: the screened hybrid HSE06; DD-PBE0, an unscreened hybrid with a share of 1/ε∞ = 0.332 of exact exchange (with ε∞ from r²SCAN in our DFT code); the meta-GGA r²SCAN; or the GGA PBEsol. With less exact exchange a trapped carrier tends to spread further. The cell has 190 sites, on r²SCAN's lattice from our DFT code, with the Γ point alone, a cutoff of 400 eV and the PAW files Al_GW, N and O. The starting structure and the spin came from an earlier search over sites, shapes and spins, in r²SCAN and HSE06 in our DFT code. HSE06 relaxed it at that spin, aiming at forces under 0.05 eV/Å. Each method was then made self-consistent at that one structure and spin, from HSE06's orbitals. The contact term includes VASP's perturbative term for the core's polarisation at N and O, which VASP finds with a GGA's potential in every method. It leaves out the frozen core's polarisation at Al. The calculation is scalar-relativistic, with no spin–orbit coupling, and so has no g shift and no orbital term. It has no vibrations either. Nuclear spins, moments and abundances are from EasySpin's table, after Stone (IAEA INDC(NDS)-0658 and 0650).", "lab_check": "For nuclei other than transition-metal guests' own, the method passed its check against 73 measured couplings of 45 centres: HSE06's median error in a coupling's size was 7%, with 65 within 30%. DD-PBE0's was 7%, r²SCAN's 10% and PBEsol's 19%. HSE06's median error in 16 measured quadrupole couplings' sizes was 8%, and 58 of 71 centres had the point group of their source's model. Signs weren't checked, and many of the measured values were read from abstracts or from others' tables. Another 8 measured centres have no finished calculation.", "known_error": "In tests in HSE06 on a few centres, the largest coupling of the atom with the most spin changed by up to 7% in a cell twice as large (5 centres, in SiC, AlN, Si₃N₄ and HfO₂), by up to 3% with a higher cutoff and finer grids (9 centres), and by under 1% when relaxed further (10). In the first two of those tests, weaker couplings changed by up to 11% and 6%. All of those were at the Γ point. For five more centres in smaller cells of InGaZnO₄, In₂O₃ and ZnO, three of them at a mean-value point, the higher cutoff and finer grids changed none by over 4%. In narrower gaps the spin reaches further, and the errors are larger: for Se⁺ in Si, in PBEsol, 512 sites on a mesh changed the nearest Si's coupling by about 20%, and a weaker one by over a factor of two. Each PAW file was tested on a few small radicals or free ions, against all-electron X2C in PySCF in the same functional, with the coupling's operator by our own code. Each isotope below has VASP's error in a for the worst test with s-like spin, and for the worst with pure p or d spin, whose a comes from polarisation alone, where there was such a test. Those errors are percentages of the all-electron HSE06 value, and a positive one lies on the side away from zero. With p or d spin, much of r²SCAN's and PBEsol's difference from HSE06 in a is this error in the core's treatment, so b and the atoms' spins compare the functionals more fairly. The field gradients weren't tested in that way. Quadrupole couplings of B, Zn, Ga, Ge and In may be somewhat off. Searching 61 defects again, with three times the random moves, found a lower state at 7 of their 183 stable charges (4%).", "definitions": "Couplings are for H = S·A·I, with the state's whole spin S, and include the sign of the isotope's magnetic moment. The isotropic part a is the contact term. The axial part b is half of the dipolar principal value of largest size, so an axial tensor has a + 2b along its axis and a − b across it. At g = 2, 28.0 MHz splits a line by 1 mT. Vzz is the electric field gradient's principal value of largest size, and η is |Vxx − Vyy|/|Vzz|. In the methods other than HSE06, b and Vzz are from the principal values whose axes lie nearest to HSE06's. An atom's spin is the net spin, in electrons, of all the space that is nearer to it than to any other atom, so a vacancy's is shared among its neighbours. The parts by angular momentum are those within its PAW sphere, which misses much of a diffuse orbital and can take in some of a neighbour's. Places are in Å from the defect's middle. They and the axes are in the Cartesian frame of the primitive cell below. A small v is a vacancy.", "notes": ["The quadrupole coupling of Al may be somewhat too small, through its PAW file."], "structure_in_HSE06": {"in_words": "One Al lies between the sites, with 6 O at 1.89 to 1.98 Å. One N lies between the sites, with 1 O at 1.27 Å and 1 Al at 2.30 Å. A 4-fold site of Al is empty, 1.75 Å from the Al and 2.08 Å from the N. A 4-fold site of Al is empty, 1.74 Å from the Al and 5.46 Å from the N. A 3-fold site of O is empty, 3.48 Å from the Al. Those two atoms are 3.75 Å apart. A host's atom between the sites, with an empty site beside it, has sometimes just swung aside, with its bonds whole.", "atoms_as_element_x_y_z_spin": ["Al -0.21 0.00 0.04 0.00", "N 1.93 0.00 3.12 1.41", "O 0.72 -0.02 3.50 0.34", "O 0.12 -1.37 -1.22 0.00", "O 0.12 1.37 -1.22 0.00", "O -0.54 -1.39 1.28 0.00", "O -0.55 1.39 1.28 0.00", "O -2.15 0.01 -0.16 0.00", "O 1.75 0.00 0.25 0.01", "Al -0.90 1.65 -4.58 0.00", "Al -0.90 -1.65 -4.60 0.00", "Al 3.60 1.41 3.84 0.01", "O 3.40 1.51 2.09 0.05", "O 3.40 -1.51 2.10 0.05", "Al 3.62 -1.45 3.85 0.01", "O -0.78 -0.01 -5.65 0.00", "O 2.34 1.46 5.17 0.02", "O 2.34 -1.49 5.16 0.02", "Al 0.46 1.53 4.64 0.01"]}, "spin_on_all_atoms_by_element": {"HSE06": {"Al": 0.06, "N": 1.41, "O": 0.54}, "DD-PBE0": {"Al": 0.05, "N": 1.43, "O": 0.51}, "r²SCAN": {"Al": 0.06, "N": 1.38, "O": 0.56}, "PBEsol": {"Al": 0.08, "N": 1.3, "O": 0.62}}, "isotopes": {"¹⁴N": {"I": "1", "γ/2π_MHz/T": 3.078, "Q_barn": 0.02044, "natural_abundance_percent": 99.632, "tests_on_radicals": {"with s-like spin": {"all_electron_a_in_HSE06_MHz": 127, "VASP's_error_percent": {"HSE06": 2, "r²SCAN": 13, "PBEsol": 5}}, "with pure p spin": {"all_electron_a_in_HSE06_MHz": 26.2, "VASP's_error_percent": {"HSE06": 6, "r²SCAN": 67, "PBEsol": 22}}, "VASP's_error_in_b_in_HSE06_percent": 3}}, "²⁷Al": {"I": "5/2", "γ/2π_MHz/T": 11.103, "Q_barn": 0.1466, "natural_abundance_percent": 100.0, "tests_on_radicals": {"with s-like spin": {"all_electron_a_in_HSE06_MHz": 640, "VASP's_error_percent": {"HSE06": -1, "r²SCAN": -5, "PBEsol": 0}}, "with pure p spin": {"all_electron_a_in_HSE06_MHz": -118, "VASP's_error_percent": {"HSE06": 4, "r²SCAN": 11, "PBEsol": -4}}, "VASP's_error_in_b_in_HSE06_percent": 0}}, "¹⁷O": {"I": "5/2", "γ/2π_MHz/T": -5.774, "Q_barn": -0.0256, "natural_abundance_percent": 0.038, "tests_on_radicals": {"with s-like spin": {"all_electron_a_in_HSE06_MHz": -275, "VASP's_error_percent": {"HSE06": 3, "r²SCAN": 15, "PBEsol": 6}}, "with pure p spin": {"all_electron_a_in_HSE06_MHz": -58.8, "VASP's_error_percent": {"HSE06": 5, "r²SCAN": 69, "PBEsol": 19}}, "VASP's_error_in_b_in_HSE06_percent": 2}}}, "about_the_shells": "No symmetry was imposed on the runs. The approximate point group has those of the crystal's operations that keep the nearby atoms within 0.07 Å (0.2 Å in a flexible network, if its bonds match), and the main spins and their couplings within 15%, in HSE06 or on a mesh if one was run. Spins and tensors are averaged over it, since the supercell and its k-point often have less symmetry than the defect. Where they split like nuclei by more than that, the group found is too low. A shell is the nuclei of one element that lie about as far from the defect's middle and whose principal values match within about 5% of the largest, by symmetry or by chance. Its values are their mean, and its place, neighbours and axis are those of one of them. Only the defect's own atoms, those with the most spin and the most strongly coupled are given, and none that lies nearly as close to the defect's image in the next cell. The values are for one frozen structure, whose spin can be gathered on fewer atoms than ESR finds. A real centre that hops or tunnels between like distortions shows their average, and one on another of the host's sites may differ.", "approximate_point_group": "Cs", "shells": [{"nucleus": "¹⁴N", "count": 1, "role": "the defect's own and the one with the most spin in HSE06", "place_Å": "1.93 0.00 3.12", "neighbours": "1 O at 1.27 Å and 1 Al at 2.30 Å", "spin_on_each_atom": {"HSE06": 1.407, "DD-PBE0": 1.434, "r²SCAN": 1.382, "PBEsol": 1.303}, "spin_in_its_sphere_in_HSE06": {"s": 0.04, "p": 0.986}, "isotropic_a_MHz": {"HSE06": 32.8, "DD-PBE0": 35.6, "r²SCAN": 52.6, "PBEsol": 25.3}, "core's_part_of_a_in_HSE06_MHz": -39.7, "axial_b_MHz": {"HSE06": -20.9, "DD-PBE0": -21.3, "r²SCAN": -21.0, "PBEsol": -18.8}, "principal_values_in_HSE06_MHz": [55.3, 52.0, -9.03], "axis_of_b_in_HSE06": "0.98 0.00 -0.22", "quadrupole_coupling_eQVzz/h_MHz": {"HSE06": 2.19, "DD-PBE0": 2.11, "r²SCAN": 2.45, "PBEsol": 2.46}, "η_in_HSE06": 0.16}, {"nucleus": "²⁷Al", "count": 1, "role": "the defect's own", "place_Å": "-0.21 0.00 0.04", "from_the_nearest_atom_with_the_most_spin_Å": 3.75, "neighbours": "6 O at 1.89 to 1.98 Å", "spin_on_each_atom": {"HSE06": 0.0, "DD-PBE0": 0.0, "r²SCAN": 0.0, "PBEsol": 0.0}, "isotropic_a_MHz": {"HSE06": -0.07, "DD-PBE0": -0.07, "r²SCAN": -0.1, "PBEsol": -0.1}, "axial_b_MHz": {"HSE06": 0.36, "DD-PBE0": 0.36, "r²SCAN": 0.36, "PBEsol": 0.35}, "principal_values_in_HSE06_MHz": [0.65, -0.45, -0.41], "axis_of_b_in_HSE06": "0.54 0.00 0.84", "quadrupole_coupling_eQVzz/h_MHz": {"HSE06": 6.99, "DD-PBE0": 7.02, "r²SCAN": 6.7, "PBEsol": 6.85}, "η_in_HSE06": 0.44}, {"nucleus": "¹⁷O", "count": 1, "place_Å": "0.72 -0.02 3.50", "from_the_nearest_atom_with_the_most_spin_Å": 1.27, "neighbours": "1 N at 1.27 Å and 2 Al at 1.94 to 1.95 Å", "spin_on_each_atom": {"HSE06": 0.341, "DD-PBE0": 0.334, "r²SCAN": 0.344, "PBEsol": 0.357}, "spin_in_its_sphere_in_HSE06": {"s": 0.008, "p": 0.262}, "isotropic_a_MHz": {"HSE06": -27.7, "DD-PBE0": -30.1, "r²SCAN": -38.9, "PBEsol": -18.4}, "core's_part_of_a_in_HSE06_MHz": 24.8, "axial_b_MHz": {"HSE06": 16.1, "DD-PBE0": 16.1, "r²SCAN": 16.0, "PBEsol": 15.9}, "principal_values_in_HSE06_MHz": [-51.3, -36.2, 4.44], "axis_of_b_in_HSE06": "0.97 0.00 -0.26", "quadrupole_coupling_eQVzz/h_MHz": {"HSE06": -8.49, "DD-PBE0": -8.68, "r²SCAN": -8.44, "PBEsol": -7.79}, "η_in_HSE06": 0.33}, {"nucleus": "²⁷Al", "count": 2, "place_Å": "0.46 -1.57 4.64", "from_the_nearest_atom_with_the_most_spin_Å": 2.64, "neighbours": "6 O at 1.84 to 2.02 Å", "spin_on_each_atom": {"HSE06": 0.013, "DD-PBE0": 0.013, "r²SCAN": 0.014, "PBEsol": 0.017}, "spin_in_its_sphere_in_HSE06": {"s": 0.005, "p": 0.006, "d": 0.003}, "isotropic_a_MHz": {"HSE06": 22.2, "DD-PBE0": 20.9, "r²SCAN": 23.8, "PBEsol": 27.8}, "axial_b_MHz": {"HSE06": 2.28, "DD-PBE0": 2.22, "r²SCAN": 2.29, "PBEsol": 2.45}, "principal_values_in_HSE06_MHz": [26.7, 20.0, 19.8], "axis_of_b_in_HSE06": "0.28 0.77 -0.58", "quadrupole_coupling_eQVzz/h_MHz": {"HSE06": 3.7, "DD-PBE0": 3.7, "r²SCAN": 3.5, "PBEsol": 3.65}, "η_in_HSE06": 0.75}, {"nucleus": "¹⁷O", "count": 2, "place_Å": "3.40 -1.51 2.10", "from_the_nearest_atom_with_the_most_spin_Å": 2.35, "neighbours": "3 Al at 1.76 to 1.89 Å", "spin_on_each_atom": {"HSE06": 0.053, "DD-PBE0": 0.049, "r²SCAN": 0.06, "PBEsol": 0.071}, "spin_in_its_sphere_in_HSE06": {"s": 0.003, "p": 0.045}, "isotropic_a_MHz": {"HSE06": -12.5, "DD-PBE0": -12.6, "r²SCAN": -13.7, "PBEsol": -12.2}, "core's_part_of_a_in_HSE06_MHz": 3.68, "axial_b_MHz": {"HSE06": -4.5, "DD-PBE0": -4.22, "r²SCAN": -5.13, "PBEsol": -5.54}, "principal_values_in_HSE06_MHz": [-21.5, -8.58, -7.43], "axis_of_b_in_HSE06": "0.84 -0.40 -0.36", "quadrupole_coupling_eQVzz/h_MHz": {"HSE06": 3.1, "DD-PBE0": 3.16, "r²SCAN": 2.82, "PBEsol": 2.65}, "η_in_HSE06": 0.35}, {"nucleus": "¹⁷O", "count": 2, "place_Å": "2.34 1.46 5.17", "from_the_nearest_atom_with_the_most_spin_Å": 2.55, "neighbours": "4 Al at 1.84 to 1.99 Å", "spin_on_each_atom": {"HSE06": 0.02, "DD-PBE0": 0.019, "r²SCAN": 0.021, "PBEsol": 0.023}, "spin_in_its_sphere_in_HSE06": {"s": 0.001, "p": 0.015}, "isotropic_a_MHz": {"HSE06": -4.43, "DD-PBE0": -4.45, "r²SCAN": -5.03, "PBEsol": -4.4}, "core's_part_of_a_in_HSE06_MHz": 1.2, "axial_b_MHz": {"HSE06": -1.89, "DD-PBE0": -1.87, "r²SCAN": -2.03, "PBEsol": -1.99}, "principal_values_in_HSE06_MHz": [-8.22, -2.54, -2.53], "axis_of_b_in_HSE06": "-0.12 0.52 0.85", "quadrupole_coupling_eQVzz/h_MHz": {"HSE06": -1.01, "DD-PBE0": -1.02, "r²SCAN": -0.94, "PBEsol": -0.91}, "η_in_HSE06": 0.2}, {"nucleus": "¹⁷O", "count": 1, "place_Å": "0.36 -0.01 5.91", "from_the_nearest_atom_with_the_most_spin_Å": 3.2, "neighbours": "4 Al at 1.79 to 2.02 Å", "spin_on_each_atom": {"HSE06": 0.013, "DD-PBE0": 0.011, "r²SCAN": 0.014, "PBEsol": 0.017}, "spin_in_its_sphere_in_HSE06": {"s": 0.001, "p": 0.009}, "isotropic_a_MHz": {"HSE06": -5.99, "DD-PBE0": -5.71, "r²SCAN": -6.77, "PBEsol": -7.04}, "core's_part_of_a_in_HSE06_MHz": 0.7, "axial_b_MHz": {"HSE06": -1.1, "DD-PBE0": -1.04, "r²SCAN": -1.19, "PBEsol": -1.31}, "principal_values_in_HSE06_MHz": [-8.19, -4.99, -4.8], "axis_of_b_in_HSE06": "-0.13 0.00 0.99", "quadrupole_coupling_eQVzz/h_MHz": {"HSE06": 0.81, "DD-PBE0": 0.81, "r²SCAN": 0.79, "PBEsol": 0.77}, "η_in_HSE06": 0.33}, {"nucleus": "²⁷Al", "count": 2, "place_Å": "3.60 1.41 3.84", "from_the_nearest_atom_with_the_most_spin_Å": 2.3, "neighbours": "4 O at 1.76 to 1.84 Å and 1 N at 2.30 Å", "spin_on_each_atom": {"HSE06": 0.012, "DD-PBE0": 0.011, "r²SCAN": 0.011, "PBEsol": 0.015}, "spin_in_its_sphere_in_HSE06": {"s": -0.001, "p": 0.002, "d": 0.004}, "isotropic_a_MHz": {"HSE06": -4.25, "DD-PBE0": -4.74, "r²SCAN": -3.65, "PBEsol": -0.96}, "axial_b_MHz": {"HSE06": 1.79, "DD-PBE0": 1.78, "r²SCAN": 1.72, "PBEsol": 1.87}, "principal_values_in_HSE06_MHz": [-6.1, -5.98, -0.67], "axis_of_b_in_HSE06": "0.73 0.62 0.28", "quadrupole_coupling_eQVzz/h_MHz": {"HSE06": 6.62, "DD-PBE0": 6.7, "r²SCAN": 6.34, "PBEsol": 6.29}, "η_in_HSE06": 0.7}], "zero_field_splitting": {"about": "It's for H = D(Sz² − S(S+1)/3) + E(Sx² − Sy²), and has only the electrons' magnetic dipole interaction, in one spin-polarised determinant. That leaves out spin–orbit coupling, which matters beside heavier atoms, or where two spins share one atom or a diatomic. It isn't corrected for spin contamination, which can change it by tens of per cent. A D or an E under about 150 MHz can be wholly the supercell's, and where E is near D/3, D's sign means little. Unless symmetry makes it zero, a small E beside a large D is rough, and is given only as a bound. It missed its check against 8 measured centres in diamond, SiC and h-BN: HSE06's median error in D's size was 42%, with 6 too large, and PBEsol's was 23%.", "D_MHz": {"HSE06": 41761, "DD-PBE0": 43647, "r²SCAN": 42347, "PBEsol": 34139}, "size_of_E_MHz": {"HSE06": "under 560", "DD-PBE0": "under 590", "r²SCAN": "under 580", "PBEsol": "under 450"}, "axis_in_HSE06": "0.97 0.00 -0.22"}, "agreement_between_methods": {"about": "Each is against HSE06. The overlap is 1 − Σ|s − s′|/Σ(|s| + |s′|) over all atoms, and is 1 where their spins are the same. The counts and the mean are over the shells above that have a principal value of 5 MHz or more in HSE06, and the mean is of the changes' sizes, in the principal value whose axis lies nearest to that of HSE06's largest.", "DD-PBE0": {"overlap_of_the_atoms'_spins": 0.99, "shells_with_the_same_sign_of_a": "7 of 7", "same_strongest_shell": true, "mean_change_in_the_largest_principal_value_percent": 4}, "r²SCAN": {"overlap_of_the_atoms'_spins": 0.99, "shells_with_the_same_sign_of_a": "7 of 7", "same_strongest_shell": true, "mean_change_in_the_largest_principal_value_percent": 16}, "PBEsol": {"overlap_of_the_atoms'_spins": 0.95, "shells_with_the_same_sign_of_a": "7 of 7", "same_strongest_shell": true, "mean_change_in_the_largest_principal_value_percent": 20}}, "host_crystal": {"space_group": "C2/m", "primitive_cell_Å": ["0.0000 2.9100 0.0000", "-1.3533 0.0000 5.4554", "5.9045 -1.4550 -0.0128"], "supercell_matrix": [[4, -1, 0], [1, -1, -2], [3, 2, 1]], "nearest_image_Å": 12.9}, "run_times": ["a rough start in PBEsol or PBEsol+U, an HSE06 relaxation, and the couplings in HSE06 and then in the three other methods, in VASP (189 atoms): 9,646 s on 16 vCPUs (AMD EPYC)."]}